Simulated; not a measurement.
{"formula": "La2Pt4GaGe3", "space_group": "P-4m2", "property": "Bader charges", "method": {"name": "r²SCAN, with Bader's analysis of the density", "program": "our DFT code", "known_error": "In our tests on over 100 crystals, our DFT code's and VASP's mean charges of an element differed by 0.01 e in the median, and by about 0.3 e at most, in perchlorates, where our DFT code's match a calculation with all the electrons."}, "notes": ["Sites are numbered by element in the order of the structure's list, and are given only where an element's atoms differ by 0.05 e or more.", "A Bader charge is not an oxidation state: in a salt it's usually smaller, and in an alloy it also counts how the atoms share the space.", "Our own script averages the atoms' charges, and gives any maximum of the density on a bond between two like atoms of a non-metal or metalloid to those atoms.", "Electrons between the atoms, as in an electride, count as an atom's unless the density has a maximum there.", "The values leave out spin–orbit coupling."], "structure": {"cell": {"a": 4.384, "c": 10.122}, "sites": [["La", "2g", 0, 0.5, 0.2535], ["Pt", "1a", 0, 0, 0], ["Pt", "1b", 0.5, 0.5, 0], ["Pt", "2g", 0, 0.5, 0.6267], ["Ga", "1c", 0.5, 0.5, 0.5], ["Ge", "1d", 0, 0, 0.5], ["Ge", "2g", 0, 0.5, 0.8719]], "relaxed_in": "r²SCAN", "starting_structure": "a calculated one from the Alexandria database"}, "values": {"mean_charges_e": {"La": 1.66, "Pt": -1.15, "Ga": 0.47, "Ge": 0.26}, "charges_of_unlike_sites_e": {"Pt1": -0.91, "Pt2": -0.91, "Pt3": -1.39, "Ge1": 0.21, "Ge2": 0.29}, "mean_basin_volumes_Å3": {"La": 20.9, "Pt": 23.0, "Ga": 13.9, "Ge": 15.5}}, "ground_state": {"method": "r²SCAN", "program": "our DFT code", "energy_above_hull_meV_per_atom": 0, "magnetic_order": "none"}, "run_times": {"this_property": ["Our DFT code, r²SCAN single point with Bader charges (10 atoms, 432 k-points): 51 s on 4 vCPUs (AMD EPYC)."]}}